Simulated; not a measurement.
{"formula": "Cr2VS4", "space_group": "C2/m", "property": "magnetocrystalline anisotropy and orbital moments", "method": {"name": "r²SCAN with spin–orbit coupling, in the projected form, by second variation, without the spins' canting", "program": "dft", "known_error": "On insulators with first-row d³ or high-spin d⁵ ions in our tests, it missed the measured anisotropy by up to 0.35 meV per magnetic atom. On eight of those in the DFT code, second variation missed by up to 0.13 meV, which was half of that crystal's measured value, and gave the wrong sign for one with a tiny anisotropy. r²SCAN has no unique form for spins that can tilt. On 60 random magnets with small cells, in the DFT code but with older PAW data and coarser k-meshes, the spin–orbit part in its multicollinear form, which we trust less, differed from the projected form's by a median of 21%, and had the other sign for 6."}, "notes": ["The anisotropy is for 0 K, and includes the dipolar energy. We haven't tested the orbital moments against measurements.", "The remaining notes are on the crystal's structure and ground state.", "r²SCAN can choose the wrong magnetic order, or give one to a crystal that really has none."], "caution": "The crystal's structure or ground state is in some doubt; see the notes after the results.", "values": {"anisotropy_constant_MJ_per_m3": 0.039, "anisotropy_energy_meV_per_magnetic_atom": 0.0095, "easy_axis": "[0.08 0.34 1]", "hard_axis": "[−0.79 1 −0.64]", "direction_is_clear_of_the_known_error": false, "orbital_moments_μB": {"spins along [0.08 0.34 1]": {"Cr": -0.014, "V": -0.019}, "spins along [0.11 1 −0.05]": {"Cr": -0.014, "V": -0.02}}}, "structure": {"cell": {"a": 12.825, "b": 3.415, "c": 6.045, "beta": 117.54}, "sites": [["Cr", "4i", 0.2569, 0, 0.2724], ["V", "2a", 0, 0, 0], ["S", "4i", 0.128, 0, 0.4556], ["S", "4i", 0.3661, 0, 0.0309]], "relaxed_in": "r²SCAN", "starting_structure": "a calculated one from the Alexandria database"}, "ground_state": {"method": "r²SCAN", "program": "dft", "energy_above_hull_meV_per_atom": 0, "magnetic_order": "antiferromagnetic"}, "notes_on_the_results": {"notes": ["In the calculated order, spins are opposed in all of the Cr–V pairs at 2.92 Å and in half of the Cr–Cr pairs at 3.31 Å. The real crystal's pattern can be another.", "Spin–orbit coupling is added to the collinear state by second variation. In r²SCAN the spin moments within atomic spheres are Cr ±2.60, V ±2.15 μB. The magnetic atoms are taken to be those of Cr and V. Without spin–orbit coupling, and on a rough k-mesh, the gap is about 0.7 eV.", "The easiest direction comes out as [0.08 0.34 1]. Spins along [0.11 1 −0.05] cost 0.0095 meV per magnetic atom more, and along [−0.79 1 −0.64], the hardest, 0.0337. The barrier between the first two is K = 0.0390 MJ/m³, to within about 0.0001 from the k-points and their smearing. K is less than semilocal functionals usually miss by in an insulator, so which direction is easier isn't settled. The order has less symmetry than the crystal, and this is for the domain whose spins are reversed by the shortest step along [110] and kept by that along [1 −1 0].", "In meV per magnetic atom, the energy along [0.11 1 −0.05] less that along [0.08 0.34 1] is made of −0.0024 from spin–orbit coupling in second variation and +0.0119 from the dipolar fields between the atoms (without a sample's shape). Half the change in each element's spin–orbit energy is Cr −0.0006, V −0.0013, S −0.0005. That splits what two elements cause together equally between them, and would add up to the first part if second order were exact.", "Orbital moments are means over a site's atoms, projected on orthogonalised (Löwdin) atomic orbitals, in second variation, and positive where parallel to the atom's spin.", "The dipolar part is summed over the spin density of the run without spin–orbit coupling. It leaves out each atom's field on itself, taking an atom to be all the points that lie nearest to it. With touching spheres as the atoms, it would be +0.0117 meV per magnetic atom, in place of +0.0119.", "In its projected form, r²SCAN sees the spin density only along the direction that is being tested, so a tilt of the spins away from that direction has no exchange field. Symmetry lets the spins cant when they lie along some of these directions. The projected form leaves out the energy of that canting, which can exceed the whole anisotropy, and reverse its sign. Second variation in the multicollinear form, which includes canting but can also give an ion a false anisotropy, above all one of spin ½, would make the whole energy along [0.11 1 −0.05] less that along [0.08 0.34 1] +0.0181 meV per magnetic atom, in place of +0.0095.", "The finest k-mesh has 512 points, with a smearing of 0.05 eV. The directions are compared by their free energies at that smearing. The PAW data and the cutoff, of 528 eV, are the defaults of the DFT code.", "The remaining notes are on the crystal's structure and ground state.", "Learned potentials relaxed some other structures of this formula and put them higher, and DFT didn't calculate them, so one may still be lower.", "In its magnetic order, a distortion strains the crystal by up to 0.3% and shifts atoms by up to 0.04 Å, which is averaged out in the structure that is given.", "Without a U, the gap in r²SCAN of a compound with moments on an open d shell can be several times too narrow."]}, "run_times": {"this_property": ["r²SCAN single point (14 atoms, 64 k-points, spin-polarised): 26 s on 4 vCPUs (Intel Xeon).", "NumPy and SciPy, dipolar sum over the spin density: 8 s on 4 vCPUs (Intel Xeon).", "r²SCAN single point with force-theorem magnetic anisotropy, continued from the converged state, 3 runs (14 atoms, 64 k-points, spin-polarised): from 64 s to 6.0 min (512-point k-mesh for the non-self-consistent bands) on 4 vCPUs (Intel Xeon), summing to 12 min.", "Together these used 51 vCPU-minutes."]}}